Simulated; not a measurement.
{"series": "Al adatoms at steps of Ir", "what_changes": "the step", "about": "These values are gathered from the members' own records, and the series may have further members that aren't given here. A pair of members is compared in the methods that have both. The methods disagree on it if two put it in opposite orders, each by more than any stated margin, and it's otherwise too close to tell if one is within that margin. Signs are counted likewise. A percentage is null where the mean size is within the margin. Agreement between methods doesn't show that they're right.", "quantities": [{"quantity": "barrier for hopping along the step's foot, in eV", "methods_and_checks": ["Plane-wave PAW in the DFT code. Sites and paths were searched on a learned potential that was corrected to each member's first method, and were converged in every semilocal one, while any hybrid's values are single points. The steps lie only four to six rows apart, and wider terraces weren't tried. That, the slab's thinness and its k-mesh can each move a small value by a large part of itself. A barrier for hopping is the highest saddle on the lowest route that was found from the adatom's lowest site to a copy of it, less that site's energy. Against 5 measured barriers along steps, r²SCAN+rVV10's median error is 35% (0.27 eV), and against 10 measured Ehrlich–Schwoebel barriers it is 0.15 eV (120% of their mean size), with 0.68 eV the worst. PBEsol's are 39% and 136%, and RPBE's 30% and 98%. Always guessing the median measured value would err by 18% and 0.05 eV (44%), so both miss our marks. It was noticed afterwards that one measured descent probably counts from a trap at the step's brink. Counted so, r²SCAN+rVV10's median error falls to 0.10 eV (85%), which still misses. Real steps have kinks, at which descent can be easier."], "members": [{"member": "a B step (with a triangular microfacet) of Ir(111)", "note": "Its own record lists a doubt.", "r²SCAN+rVV10": 0.288, "PBEsol": 0.307, "RPBE": 0.246}, {"member": "a close-packed step of Ir(100)", "r²SCAN+rVV10": 0.8, "PBEsol": 0.767, "RPBE": 0.731}, {"member": "an A step (with a square microfacet) of Ir(111)", "r²SCAN+rVV10": 0.858, "PBEsol": 0.83, "RPBE": 0.794}], "agreement": {"margin": 0.02, "all methods": {"on_each_member's_sign": {"agree": 3, "disagree": 0}, "on_each_pair's_order": {"agree": 3, "disagree": 0}}, "PBEsol against r²SCAN+rVV10": {"on_each_member's_sign": {"agree": 3, "disagree": 0}, "on_each_pair's_order": {"agree": 3, "disagree": 0}, "mean_difference": -0.014, "mean_absolute_difference_as_percent_of_the_mean_size": 4.1, "mean_absolute_difference_in_changes_between_members_as_percent_of_their_mean_size": 9.1}, "RPBE against r²SCAN+rVV10": {"on_each_member's_sign": {"agree": 3, "disagree": 0}, "on_each_pair's_order": {"agree": 3, "disagree": 0}, "mean_difference": -0.0583, "mean_absolute_difference_as_percent_of_the_mean_size": 9.0, "mean_absolute_difference_in_changes_between_members_as_percent_of_their_mean_size": 4.7}}}, {"quantity": "Ehrlich–Schwoebel barrier, by a hop, in eV", "methods_and_checks": ["Plane-wave PAW in the DFT code. Sites and paths were searched on a learned potential that was corrected to each member's first method, and were converged in every semilocal one, while any hybrid's values are single points. The steps lie only four to six rows apart, and wider terraces weren't tried. That, the slab's thinness and its k-mesh can each move a small value by a large part of itself. An Ehrlich–Schwoebel barrier is the descent's saddle less that of the terrace's hop. Against 5 measured barriers along steps, r²SCAN+rVV10's median error is 35% (0.27 eV), and against 10 measured Ehrlich–Schwoebel barriers it is 0.15 eV (120% of their mean size), with 0.68 eV the worst. PBEsol's are 39% and 136%, and RPBE's 30% and 98%. Always guessing the median measured value would err by 18% and 0.05 eV (44%), so both miss our marks. It was noticed afterwards that one measured descent probably counts from a trap at the step's brink. Counted so, r²SCAN+rVV10's median error falls to 0.10 eV (85%), which still misses. Real steps have kinks, at which descent can be easier."], "members": [{"member": "a B step (with a triangular microfacet) of Ir(111)", "note": "Its own record lists a doubt.", "r²SCAN+rVV10": 0.047, "PBEsol": 0.054, "RPBE": 0.04}, {"member": "a close-packed step of Ir(100)", "r²SCAN+rVV10": 0.365, "PBEsol": 0.342, "RPBE": 0.28}, {"member": "an A step (with a square microfacet) of Ir(111)", "r²SCAN+rVV10": 0.02, "PBEsol": 0.003, "RPBE": -0.015}], "agreement": {"margin": 0.02, "all methods": {"on_each_member's_sign": {"agree": 2, "disagree": 0, "too_close_to_tell": 1}, "on_each_pair's_order": {"agree": 3, "disagree": 0}}, "PBEsol against r²SCAN+rVV10": {"on_each_member's_sign": {"agree": 2, "disagree": 0, "too_close_to_tell": 1}, "on_each_pair's_order": {"agree": 3, "disagree": 0}, "mean_difference": -0.011, "mean_absolute_difference_as_percent_of_the_mean_size": 10.9, "mean_absolute_difference_in_changes_between_members_as_percent_of_their_mean_size": 8.7}, "RPBE against r²SCAN+rVV10": {"on_each_member's_sign": {"agree": 2, "disagree": 0, "too_close_to_tell": 1}, "on_each_pair's_order": {"agree": 3, "disagree": 0}, "mean_difference": -0.0423, "mean_absolute_difference_as_percent_of_the_mean_size": 29.4, "mean_absolute_difference_in_changes_between_members_as_percent_of_their_mean_size": 22.6}}}, {"quantity": "Ehrlich–Schwoebel barrier, by exchange, in eV", "methods_and_checks": ["Plane-wave PAW in the DFT code. Sites and paths were searched on a learned potential that was corrected to each member's first method, and were converged in every semilocal one, while any hybrid's values are single points. The steps lie only four to six rows apart, and wider terraces weren't tried. That, the slab's thinness and its k-mesh can each move a small value by a large part of itself. An Ehrlich–Schwoebel barrier is the descent's saddle less that of the terrace's hop. Against 5 measured barriers along steps, r²SCAN+rVV10's median error is 35% (0.27 eV), and against 10 measured Ehrlich–Schwoebel barriers it is 0.15 eV (120% of their mean size), with 0.68 eV the worst. PBEsol's are 39% and 136%, and RPBE's 30% and 98%. Always guessing the median measured value would err by 18% and 0.05 eV (44%), so both miss our marks. It was noticed afterwards that one measured descent probably counts from a trap at the step's brink. Counted so, r²SCAN+rVV10's median error falls to 0.10 eV (85%), which still misses. Real steps have kinks, at which descent can be easier."], "members": [{"member": "a B step (with a triangular microfacet) of Ir(111)", "note": "Its own record lists a doubt.", "r²SCAN+rVV10": 0.423, "PBEsol": 0.488, "RPBE": 0.418}, {"member": "a close-packed step of Ir(100)", "r²SCAN+rVV10": 0.58, "PBEsol": 0.702, "RPBE": 0.489}, {"member": "an A step (with a square microfacet) of Ir(111)", "r²SCAN+rVV10": 0.414, "PBEsol": 0.483, "RPBE": 0.331}], "agreement": {"margin": 0.02, "all methods": {"on_each_member's_sign": {"agree": 3, "disagree": 0}, "on_each_pair's_order": {"agree": 2, "disagree": 0, "too_close_to_tell": 1}}, "PBEsol against r²SCAN+rVV10": {"on_each_member's_sign": {"agree": 3, "disagree": 0}, "on_each_pair's_order": {"agree": 2, "disagree": 0, "too_close_to_tell": 1}, "mean_difference": 0.0853, "mean_absolute_difference_as_percent_of_the_mean_size": 18.1, "mean_absolute_difference_in_changes_between_members_as_percent_of_their_mean_size": 34.3}, "RPBE against r²SCAN+rVV10": {"on_each_member's_sign": {"agree": 3, "disagree": 0}, "on_each_pair's_order": {"agree": 2, "disagree": 0, "too_close_to_tell": 1}, "mean_difference": -0.0597, "mean_absolute_difference_as_percent_of_the_mean_size": 12.6, "mean_absolute_difference_in_changes_between_members_as_percent_of_their_mean_size": 51.8}}}, {"quantity": "energy at the step's foot, from the terrace, in eV", "methods_and_checks": ["Plane-wave PAW in the DFT code. Sites and paths were searched on a learned potential that was corrected to each member's first method, and were converged in every semilocal one, while any hybrid's values are single points. The steps lie only four to six rows apart, and wider terraces weren't tried. That, the slab's thinness and its k-mesh can each move a small value by a large part of itself. It is negative where the step's foot binds the adatom more strongly than the terrace does. It wasn't checked against measurements."], "members": [{"member": "a B step (with a triangular microfacet) of Ir(111)", "note": "Its own record lists a doubt.", "r²SCAN+rVV10": -0.963, "PBEsol": -0.998, "RPBE": -0.822}, {"member": "a close-packed step of Ir(100)", "r²SCAN+rVV10": -0.225, "PBEsol": -0.254, "RPBE": -0.194}, {"member": "an A step (with a square microfacet) of Ir(111)", "r²SCAN+rVV10": -1.469, "PBEsol": -1.464, "RPBE": -1.286}], "agreement": {"margin": 0.02, "all methods": {"on_each_member's_sign": {"agree": 3, "disagree": 0}, "on_each_pair's_order": {"agree": 3, "disagree": 0}}, "PBEsol against r²SCAN+rVV10": {"on_each_member's_sign": {"agree": 3, "disagree": 0}, "on_each_pair's_order": {"agree": 3, "disagree": 0}, "mean_difference": -0.0197, "mean_absolute_difference_as_percent_of_the_mean_size": 2.6, "mean_absolute_difference_in_changes_between_members_as_percent_of_their_mean_size": 3.2}, "RPBE against r²SCAN+rVV10": {"on_each_member's_sign": {"agree": 3, "disagree": 0}, "on_each_pair's_order": {"agree": 3, "disagree": 0}, "mean_difference": 0.118, "mean_absolute_difference_as_percent_of_the_mean_size": 13.4, "mean_absolute_difference_in_changes_between_members_as_percent_of_their_mean_size": 12.2}}}, {"quantity": "adsorption energy at the step's foot, in eV", "methods_and_checks": ["Plane-wave PAW in the DFT code. Sites and paths were searched on a learned potential that was corrected to each member's first method, and were converged in every semilocal one, while any hybrid's values are single points. The steps lie only four to six rows apart, and wider terraces weren't tried. That, the slab's thinness and its k-mesh can each move a small value by a large part of itself. An adsorption energy is from the clean slab and the free atom, and is negative where the atom binds. Against 26 measured adsorption energies of metal atoms, nearly all on metals, r²SCAN+rVV10's median error is 26% (0.53 eV; always guessing the measured median gives 15%), and it binds too strongly in 21. That misses our mark of 10%."], "members": [{"member": "a B step (with a triangular microfacet) of Ir(111)", "note": "Its own record lists a doubt.", "r²SCAN+rVV10": -5.774, "PBEsol": -5.754, "RPBE": -4.828}, {"member": "a close-packed step of Ir(100)", "r²SCAN+rVV10": -6.275, "PBEsol": -6.193, "RPBE": -5.274}, {"member": "an A step (with a square microfacet) of Ir(111)", "r²SCAN+rVV10": -6.273, "PBEsol": -6.193, "RPBE": -5.269}], "agreement": {"margin": 0.02, "all methods": {"on_each_member's_sign": {"agree": 3, "disagree": 0}, "on_each_pair's_order": {"agree": 2, "disagree": 0, "too_close_to_tell": 1}}, "PBEsol against r²SCAN+rVV10": {"on_each_member's_sign": {"agree": 3, "disagree": 0}, "on_each_pair's_order": {"agree": 2, "disagree": 0, "too_close_to_tell": 1}, "mean_difference": 0.0607, "mean_absolute_difference_as_percent_of_the_mean_size": 1.0, "mean_absolute_difference_in_changes_between_members_as_percent_of_their_mean_size": 12.4}, "RPBE against r²SCAN+rVV10": {"on_each_member's_sign": {"agree": 3, "disagree": 0}, "on_each_pair's_order": {"agree": 2, "disagree": 0, "too_close_to_tell": 1}, "mean_difference": 0.984, "mean_absolute_difference_as_percent_of_the_mean_size": 16.1, "mean_absolute_difference_in_changes_between_members_as_percent_of_their_mean_size": 11.6}}}]}